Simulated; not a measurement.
{"material": "amorphous Ga₂O₃", "defect": "Ga vacancy", "method": "These results are calculated by density functional theory, in the hybrid HSE06 unless a key names another functional. The film is modelled by 6 periodic cells, with no surface, which were chosen from 8 for a low energy and a wide gap. First the learned potential PET-MAD-S 1.6 quenched them from the melt at about 50 K/ps, with springs to keep hot anions from pairing. r²SCAN then aged each by keeping whichever of over 100 local disturbances lowered it, and r²SCAN+rVV10 relaxed it to zero stress. Plain r²SCAN then relaxed its atoms once more. Each site is a random Ga atom of a cell. The film only relaxes about the defect, and isn't melted or annealed with it. The search can move the defect by a bond or more, and to another place at each charge. Our plane-wave PAW DFT code relaxed each charge at fixed volume and spin, first in r²SCAN (500 eV) from distorted starts and from the neighbouring charges' structures, and then in HSE06 (450 eV) from the best of those, at the k-point (¼, ¼, ¼), with Γ too for the band edges. Spin–orbit coupling and zero-point motion are left out. Charged cells have Kumagai and Oba's correction, and vertical levels that of Gake et al., both in our own code, with the film's dielectric constants from perturbation theory in r²SCAN, at Γ in one to three of its cells.", "known_error": "In our tests, mostly on vacancies, H and main-group guests in oxides and nitrides, a site's thermodynamic level in HSE06 moved by 0.05 eV in VASP at the same structures (root mean square), by 0.2 in a cell four times as large, and by 0.2 with 60% more starts, which moved a mean of six sites by 0.1. Most hardly moved, and a few by 1 eV or more. Those starts moved HSE06's vertical levels by 0.4 eV, and formation energies in both HSE06 and r²SCAN by 0.2, apart from two sites in Si₃N₄. Where we compared them, HSE06's gaps of such cells lay from about 1.5 eV under measured ones (SiO₂ and AlN) to about 1 over (Nb₂O₅), so whether a level near an edge is in a real film's gap isn't settled.", "check_against_measurements": "In HSE06, eleven vertical levels in amorphous oxides were 0.9 eV from measured absorption, photoemission and detrapping energies (root mean square), which misses our bar of 0.6, though an absorption also has the attraction that these leave out. The error in a change was 1.2 eV, against 2.1 for predicting none. HSE06's thermodynamic levels in two silicate glasses failed against redox potentials in melts: under 80% of pairs were in order, and changes were worse than predicting none. A melt compensates each charge and these cells don't, and the errors follow the defect's charge, by about 1 eV for each unit.", "definitions": "A level is the Fermi level at which two relaxed charges are equal in energy, whatever barrier lies between them. A vertical level keeps the atoms of its first charge, and has no attraction between electron and hole. Each method's edges are its own highest filled and lowest empty levels of the same cell with nothing added. They can be tail states, and they and the film's own traps can lie on the miscoordinated atoms that a fast quench leaves. U is the level at which a charge gains an electron less that at which it loses one. It is given only at sites where every carrier is on or beside the defect, so its mean needn't be the difference of the mean levels. A carrier counts as spread if under about half of it lies in a sphere of 15 atoms' volume. So small a cell can't hold a shallow, hydrogen-like state. A state with no unpaired electron is spin-restricted. Each method has its own state of each charge, which is the lowest that it found, except that one with a spread carrier has to be 0.7 eV lower to count, and one with a carrier trapped elsewhere 0.5 eV. Charges that weren't tried can be lower, as the film itself can trap further carriers. A bond is any contact within 0.45 Å of the covalent radii's sum that no third atom bridges at over 80°. Formation energies have the Fermi level at the method's own valence edge, and exchange atoms with α-Ga. They leave out what the glass itself gained, where undoing the defect shows a gain. An atom's spin or share is that in its Voronoi cell.", "charges_tried": ["−1", "−2", "−3"], "site": "5 of 6", "place_angstrom": [5.77, 1.2, 5.47], "bonds_of_the_Ga_that_was_there_in_r2scan": "O at 1.81, O at 1.82, O at 1.85, O at 1.87 Å", "the_host_cells_atoms_by_number_of_bonds_in_r2scan": {"Ga": {"4": 17, "5": 22, "6": 3}, "O": {"2": 1, "3": 54, "4": 8}}, "structure_before_relaxing_made_from_the_r2scan_host": {"lattice_angstrom": [[10.882, 0.037, -0.084], [0.038, 10.499, -0.013], [-0.081, -0.012, 10.532]], "positions_angstrom": {"Ga1": [6.39, 2.27, 8.42], "Ga2": [7.03, 3.82, 4.78], "Ga3": [2.25, 4.35, 4.91], "Ga4": [0.13, 8.71, 8.74], "Ga5": [3.5, 2.39, 10.21], "Ga6": [4.71, 9.32, 2.86], "Ga7": [4.74, 5.57, 3.38], "Ga8": [6.81, 8.85, 5.44], "Ga9": [7.49, 9.39, 2.06], "Ga10": [9.65, 9.71, 4.56], "Ga11": [5.75, 0.45, 0.28], "Ga12": [3.3, 2.16, 6.96], "Ga13": [8.71, 1.4, 6.09], "Ga14": [9.72, 4.22, 1.78], "Ga15": [6.18, 3.78, 1.15], "Ga16": [8.01, 6.52, 3.33], "Ga17": [10.08, 4.19, 5.67], "Ga18": [5.25, 7.58, 8.38], "Ga19": [0.63, 6.13, 3.08], "Ga20": [3.73, 9.44, 6.24], "Ga21": [4.33, 2.37, 3.46], "Ga22": [3.18, 7.29, 1.44], "Ga23": [9.52, 2.74, 8.77], "Ga24": [3.07, 5.84, 9.56], "Ga25": [6.02, 7.25, 0.77], "Ga26": [4.87, 4.76, 6.8], "Ga27": [2.9, 10.19, 8.76], "Ga28": [0.58, 1.2, -0.06], "Ga29": [8.49, 0.08, 9.2], "Ga30": [8.65, 1.69, 1.49], "Ga31": [2.4, 0.4, 1.94], "Ga32": [0.32, 1.85, 3.88], "Ga33": [8.45, 7.88, 9.49], "Ga34": [7.88, 5.08, 9.71], "Ga35": [0.38, 5.89, -0.16], "Ga36": [10.35, 8.97, 1.28], "Ga37": [7.83, 6.4, 6.58], "Ga38": [0.29, 7.05, 6.09], "Ga39": [1.63, 9.01, 3.83], "Ga40": [1.24, 3.59, 8.26], "Ga41": [2.48, 4.13, 1.76], "O42": [3.3, 8.77, 4.62], "O43": [4.2, 0.75, 2.54], "O44": [6.68, 0.57, 9.2], "O45": [1.09, 10.23, 9.18], "O46": [3.31, 4.25, 0.1], "O47": [1.93, 6.86, 0.17], "O48": [5.47, 10.03, 6.07], "O49": [6.59, 7.87, 9.62], "O50": [7.78, 3.4, 8.97], "O51": [6.71, 4.86, 6.34], "O52": [6.95, 1.89, 6.66], "O53": [4.81, 3.92, 2.36], "O54": [4.06, 1.87, 5.28], "O55": [8.02, 7.46, 4.92], "O56": [10.19, 2.4, 2.28], "O57": [9.59, 5.05, 0.06], "O58": [0.23, 2.86, 9.76], "O59": [0.67, 10.34, 1.18], "O60": [6.36, 7.61, 6.83], "O61": [7.96, 3.42, 1.56], "O62": [9.43, 1.32, -0.16], "O63": [10.18, 0.94, 4.99], "O64": [4.86, 3.08, 7.71], "O65": [0.5, 3.53, 4.64], "O66": [2.97, 9.03, 2.12], "O67": [3.84, 8.72, 7.99], "O68": [7.64, 7.46, 1.82], "O69": [0.21, 8.63, 5.06], "O70": [11.5, 7.93, 2.47], "O71": [10.33, 7.66, 10.18], "O72": [4.34, 5.92, 8.11], "O73": [3.88, 0.43, 10.1], "O74": [8.68, 3.15, 5.12], "O75": [9.2, 9.07, 8.25], "O76": [1.01, 7.71, 7.57], "O77": [4.12, 4.98, 5.07], "O78": [0.69, 4.83, 1.65], "O79": [2.37, 3.75, 6.66], "O80": [9.24, 1.18, 7.84], "O81": [6.21, 2.33, 4.04], "O82": [9.22, -0.9, 2.78], "O83": [6.7, 5.23, 3.6], "O84": [2.81, 5.82, 2.65], "O85": [6.5, 5.37, 0.25], "O86": [10.45, 3.56, 7.34], "O87": [1.27, 6.02, 4.84], "O88": [5.7, 9.27, 1.15], "O89": [4.94, 7.18, 2.47], "O90": [2.6, 3.2, 3.38], "O91": [2.5, 2.25, 8.68], "O92": [1.51, 0.41, 3.61], "O93": [8.66, 9.34, 0.27], "O94": [6.35, 9.35, 3.68], "O95": [9.68, 5.94, 6.08], "O96": [2.8, 0.35, 7.02], "O97": [7.14, 0.73, 1.64], "O98": [4.34, 7.11, -0.1], "O99": [8.36, 6.29, 8.43], "O100": [9.62, 5.59, 3.08], "O101": [5.41, 2.44, 10.53], "O102": [2.17, 1.97, 0.94], "O103": [1.34, 5.28, 8.9], "O104": [8.18, 10.11, 5.59]}}, "gap_in_hse06_ev": 3.75, "gap_in_r2scan_ev": 2.52, "levels": [{"charges": "−1/−2", "above_valence_edge_in_hse06_ev": 2.37, "below_conduction_edge_in_hse06_ev": 1.38, "above_valence_edge_in_r2scan_ev": 1.22, "notes_on_hse06": ["Here a carrier lies mainly on the film's atoms beyond the defect's first neighbours at charge −2, in a trap that the film has anyway or that the defect made, or the defect has moved."]}, {"charges": "−2/−3", "above_valence_edge_in_hse06_ev": 1.74, "below_conduction_edge_in_hse06_ev": 2.01, "above_valence_edge_in_r2scan_ev": 0.96, "notes_on_hse06": ["Here a carrier lies mainly on the film's atoms beyond the defect's first neighbours at charge −2, in a trap that the film has anyway or that the defect made, or the defect has moved."]}, {"charges": "−1/−3", "above_valence_edge_in_hse06_ev": 2.05, "below_conduction_edge_in_hse06_ev": 1.7, "above_valence_edge_in_r2scan_ev": 1.09}], "states_in_hse06": [{"charge": "−1", "unpaired_electrons": 0, "carriers": "on or beside the defect", "lowest_of_the_charges_tried_at_fermi_levels": "below 2.05 eV", "formation_energy_in_r2scan_ev": 7.63, "correction_included_in_hse06_ev": 0.31, "new_bonds_between_anions": ["O53–O81 at 1.44 Å"], "other_minima": [{"uncorrected_energy_over_this_in_hse06_ev": 0.3, "unpaired_electrons": 0, "carriers": "some trapped elsewhere in the film"}, {"uncorrected_energy_over_this_in_hse06_ev": 1.14, "unpaired_electrons": 2, "carriers": "some trapped elsewhere in the film"}], "unpaired_electrons_tried_in_either_method": [0, 2], "starts": {"HSE06": 3, "r²SCAN": 29}, "largest_force_ev_per_angstrom": 0.022, "relaxed_positions_of_atoms_that_moved_over_0.15_angstrom": {"Ga1": [6.62, 2.26, 7.98], "Ga2": [7.07, 3.73, 5.1], "Ga5": [3.53, 2.33, 10.4], "Ga7": [5.13, 5.79, 3.81], "Ga10": [9.5, 9.46, 4.54], "Ga12": [3.48, 2.15, 7.12], "Ga13": [8.6, 1.35, 5.86], "Ga15": [5.93, 3.88, 0.95], "Ga16": [8.17, 6.6, 3.32], "Ga17": [10.23, 4.24, 5.53], "Ga18": [5.31, 7.94, 7.89], "Ga20": [3.91, 10.12, 5.9], "Ga21": [4.23, 2.0, 3.75], "Ga22": [3.14, 7.19, 1.6], "Ga23": [9.63, 2.79, 8.53], "Ga24": [3.05, 6.67, 9.29], "Ga25": [6.02, 7.32, 0.55], "Ga26": [4.93, 4.82, 6.97], "Ga27": [2.88, 10.05, 8.91], "Ga30": [8.55, 1.77, 1.31], "Ga32": [0.19, 1.77, 3.79], "Ga34": [7.98, 4.95, 9.79], "Ga37": [7.95, 6.19, 6.79], "Ga40": [1.4, 3.69, 8.3], "Ga41": [2.51, 4.13, 1.9], "O42": [3.32, 9.02, 4.6], "O44": [6.68, 0.66, 9.04], "O46": [3.8, 4.04, 0.66], "O47": [1.88, 7.17, 0.19], "O48": [5.38, 9.41, 6.64], "O49": [6.48, 7.98, 9.38], "O50": [7.89, 3.39, 8.82], "O51": [6.78, 4.74, 6.65], "O52": [6.89, 2.08, 6.14], "O53": [5.36, 4.1, 2.76], "O54": [4.13, 1.43, 5.45], "O55": [8.41, 7.86, 4.59], "O57": [9.73, 5.02, 0.02], "O58": [0.27, 2.8, 9.6], "O60": [6.64, 7.4, 6.57], "O61": [7.92, 3.52, 1.31], "O63": [10.03, 0.82, 4.79], "O65": [0.62, 3.43, 4.52], "O67": [3.56, 8.4, 8.61], "O72": [4.42, 6.19, 8.0], "O73": [3.82, 0.37, 10.25], "O74": [8.81, 3.22, 4.98], "O76": [0.85, 7.5, 7.75], "O77": [4.2, 5.09, 5.23], "O80": [9.08, 1.29, 7.67], "O81": [5.82, 3.09, 3.68], "O83": [6.95, 5.48, 4.16], "O84": [2.61, 5.84, 2.81], "O86": [10.63, 3.75, 7.26], "O87": [1.14, 5.89, 4.98], "O89": [4.83, 7.22, 2.78], "O90": [2.91, 3.25, 3.5], "O91": [2.68, 2.42, 8.81], "O96": [2.92, 0.35, 7.28], "O98": [4.31, 6.78, 0.25], "O99": [8.42, 6.29, 8.58], "O101": [5.42, 2.31, 10.65], "O103": [1.66, 5.29, 9.14]}}, {"charge": "−2", "unpaired_electrons": 1, "carriers": "some trapped elsewhere in the film", "formation_energy_in_r2scan_ev": 8.85, "correction_included_in_hse06_ev": 1.17, "atoms_with_most_spin": [{"atom": "O46", "spin": 0.82, "from_where_the_vacancy_was_made_angstrom": 6.6, "bonds": "Ga at 1.87, Ga at 1.97 Å"}], "other_minima": [{"uncorrected_energy_over_this_in_hse06_ev": 0.54, "unpaired_electrons": 1, "carriers": "on or beside the defect"}, {"uncorrected_energy_over_this_in_hse06_ev": 0.76, "unpaired_electrons": 1, "carriers": "on or beside the defect"}, {"uncorrected_energy_over_this_in_hse06_ev": 1.07, "unpaired_electrons": 1, "carriers": "on or beside the defect"}], "unpaired_electrons_tried_in_either_method": [1], "starts": {"HSE06": 4, "r²SCAN": 19}, "largest_force_ev_per_angstrom": 0.034, "relaxed_positions_of_atoms_that_moved_over_0.15_angstrom": {"Ga1": [6.62, 2.3, 7.97], "Ga2": [6.99, 3.6, 4.89], "Ga4": [0.08, 8.64, 8.89], "Ga5": [3.49, 2.29, 10.36], "Ga7": [4.98, 5.76, 3.58], "Ga10": [9.47, 9.42, 4.54], "Ga12": [3.49, 2.14, 7.07], "Ga13": [8.57, 1.31, 5.9], "Ga15": [6.16, 3.76, 1.54], "Ga17": [10.16, 4.22, 5.54], "Ga18": [5.31, 7.92, 7.9], "Ga20": [3.93, 10.16, 5.81], "Ga21": [4.39, 2.1, 3.68], "Ga23": [9.6, 2.8, 8.57], "Ga24": [3.02, 6.65, 9.23], "Ga27": [2.9, 10.05, 8.83], "Ga32": [0.18, 1.75, 3.86], "Ga34": [7.93, 4.93, 9.91], "Ga37": [7.91, 6.1, 6.84], "Ga40": [1.39, 3.66, 8.27], "Ga41": [2.73, 4.36, 1.99], "O42": [3.3, 9.0, 4.58], "O44": [6.69, 0.78, 9.13], "O47": [1.85, 7.2, 0.11], "O48": [5.37, 9.39, 6.61], "O49": [6.44, 7.94, 9.43], "O50": [7.87, 3.45, 8.82], "O51": [6.73, 4.71, 6.43], "O52": [6.88, 2.03, 6.17], "O53": [4.65, 4.63, 2.15], "O54": [4.12, 1.48, 5.38], "O55": [8.35, 7.82, 4.55], "O57": [9.75, 4.94, 0.03], "O58": [0.28, 2.77, 9.58], "O60": [6.66, 7.39, 6.62], "O61": [8.04, 3.45, 1.42], "O63": [10.01, 0.79, 4.84], "O65": [0.59, 3.4, 4.6], "O67": [3.54, 8.38, 8.54], "O70": [11.35, 7.98, 2.59], "O71": [10.21, 7.63, 10.3], "O72": [4.41, 6.16, 7.94], "O74": [8.78, 3.19, 4.96], "O76": [0.81, 7.46, 7.76], "O80": [9.06, 1.29, 7.7], "O81": [6.04, 2.86, 3.48], "O83": [6.81, 5.36, 3.81], "O84": [2.56, 6.07, 2.83], "O85": [6.59, 5.34, 0.4], "O86": [10.6, 3.73, 7.27], "O87": [1.1, 5.87, 4.98], "O89": [4.85, 7.34, 2.67], "O90": [2.86, 3.23, 3.47], "O91": [2.65, 2.37, 8.74], "O93": [8.53, 9.39, 0.2], "O94": [6.26, 9.46, 3.77], "O96": [2.9, 0.34, 7.19], "O98": [4.28, 6.81, 0.17], "O99": [8.35, 6.23, 8.63], "O101": [5.25, 2.41, 11.01], "O102": [2.09, 1.8, 0.88], "O103": [1.61, 5.27, 9.11], "O104": [8.18, 10.0, 5.77]}}, {"charge": "−3", "unpaired_electrons": 0, "lowest_of_the_charges_tried_at_fermi_levels": "above 2.05 eV", "formation_energy_in_r2scan_ev": 9.8, "correction_included_in_hse06_ev": 1.69, "unpaired_electrons_tried_in_either_method": [0], "starts": {"HSE06": 2, "r²SCAN": 11}, "largest_force_ev_per_angstrom": 0.027, "relaxed_positions_of_atoms_that_moved_over_0.15_angstrom": {"Ga1": [6.61, 2.29, 7.99], "Ga2": [7.0, 3.59, 4.95], "Ga7": [5.06, 5.79, 3.65], "Ga10": [9.47, 9.43, 4.54], "Ga12": [3.45, 2.12, 7.07], "Ga13": [8.6, 1.32, 5.92], "Ga15": [6.17, 3.8, 1.45], "Ga17": [10.21, 4.21, 5.55], "Ga18": [5.29, 7.9, 7.9], "Ga20": [3.92, 10.14, 5.82], "Ga21": [4.42, 2.1, 3.7], "Ga23": [9.64, 2.79, 8.56], "Ga24": [3.03, 6.61, 9.27], "Ga25": [6.02, 7.24, 0.6], "Ga27": [2.91, 10.05, 8.85], "Ga32": [0.2, 1.75, 3.85], "Ga34": [7.96, 4.94, 9.84], "Ga35": [0.53, 5.88, -0.07], "Ga37": [7.88, 6.09, 6.79], "Ga40": [1.41, 3.7, 8.34], "Ga41": [2.9, 4.37, 1.91], "O42": [3.29, 8.99, 4.59], "O44": [6.7, 0.77, 9.14], "O46": [3.11, 4.14, 0.17], "O47": [1.89, 7.16, 0.15], "O48": [5.36, 9.39, 6.62], "O49": [6.46, 7.93, 9.41], "O50": [7.9, 3.42, 8.81], "O51": [6.71, 4.68, 6.5], "O52": [6.89, 2.0, 6.21], "O53": [4.78, 4.68, 2.23], "O54": [4.11, 1.46, 5.4], "O55": [8.36, 7.83, 4.57], "O57": [9.74, 4.97, 0.01], "O60": [6.63, 7.37, 6.59], "O61": [8.03, 3.46, 1.43], "O63": [10.0, 0.79, 4.82], "O65": [0.64, 3.37, 4.6], "O67": [3.55, 8.37, 8.59], "O70": [11.37, 7.95, 2.58], "O72": [4.41, 6.14, 7.98], "O76": [0.85, 7.61, 7.66], "O77": [4.17, 5.13, 5.15], "O79": [2.57, 3.75, 6.65], "O80": [9.12, 1.26, 7.71], "O81": [6.08, 2.83, 3.55], "O83": [6.87, 5.39, 3.94], "O84": [2.59, 6.01, 2.83], "O86": [10.65, 3.69, 7.26], "O87": [1.09, 5.85, 4.97], "O89": [4.84, 7.36, 2.74], "O90": [2.93, 3.25, 3.44], "O94": [6.28, 9.47, 3.77], "O96": [2.87, 0.3, 7.19], "O98": [4.31, 6.81, 0.21], "O99": [8.37, 6.24, 8.58], "O101": [5.27, 2.42, 11.0], "O102": [2.09, 1.74, 0.87], "O103": [1.5, 5.41, 8.94], "O104": [8.19, 10.01, 5.78]}}]}